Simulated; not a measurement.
{"formula": "Rb2PdCl4", "space_group": "P4/mmm", "property": "orbital make-up of the electronic states", "method": {"name": "r²SCAN+rVV10, with Löwdin's projections of the states", "program": "our DFT code", "known_error": "In our tests on 61 crystals, our DFT code and VASP agreed within 0.05 eV on a centre and 1 point on a share nine times in ten, but another choice of orbitals often changes a share by 10 to 60% of itself, and typically moves a centre by 0.1 eV, or by 0.3 for an early metal's d and 0.7 for a metal's p."}, "notes": ["Our DFT code projects the states on free atoms' orbitals, made orthogonal by Löwdin's method, and our own script averages over energy, so counts and shares are approximate.", "A shell's centre is the mean energy of the middle 80% of its filled states, over all its element's atoms, and its marks are the means around their 10% and 90% points. Its count includes its share of the bonds, so a formally empty shell has one too.", "Energies are from the valence-band top, and states are counted down to −12 eV, or −17 for Rb 4p and Cl 3p. A shell may have gaps between its marks, so its centre is a mean and needn't be a level. Weight in a distant band can pull a mark far out, and the centre too.", "The shares of the highest filled and the lowest empty state are means over any states that are degenerate with them. Those within 0.3 eV can differ, since a flatter band nearby can outweigh that state.", "The rest of the states lies in shells that aren't named, such as most elements' outer s, or in no orbital, as between the atoms. Most metals' empty p shells aren't projected on, so their neighbours' counts and shares take in part of that weight.", "These states are calculated without spin–orbit coupling, which would split Rb 4p.", "The remaining notes are on the crystal's structure and ground state.", "In our tests on compounds of Rh, Ir, Pd, Pt or Au with oxygen or a halogen, the gap in r²SCAN+rVV10 was typically 30 to 50% narrower than HSE06's, which may itself be too wide."], "values": {"filled_shells": {"Rb 4p": {"electrons_per_atom": 6.0, "centre_eV": -9.12, "lower_mark_eV": -9.2, "upper_mark_eV": -9.0}, "Pd 4d": {"electrons_per_atom": 8.8, "centre_eV": -1.39, "lower_mark_eV": -4.0, "upper_mark_eV": -0.1}, "Cl 3p": {"electrons_per_atom": 5.6, "centre_eV": -2.13, "lower_mark_eV": -3.9, "upper_mark_eV": -0.6}}, "shares_within_0.3_eV_of_the_valence_band_top_percent": {"Pd 4d": 64, "Cl 3p": 33, "the rest": 3}, "shares_within_0.3_eV_of_the_conduction_band_bottom_percent": {"Cl 3p": 47, "Pd 4d": 46, "the rest": 7}, "shares_of_the_highest_filled_state_percent": {"Pd 4d": 80, "Cl 3p": 11, "the rest": 9}, "shares_of_the_lowest_empty_state_percent": {"Pd 4d": 47, "Cl 3p": 45, "the rest": 8}}, "structure": {"cell": {"a": 7.179, "c": 4.258}, "sites": [["Rb", "2e", 0, 0.5, 0.5], ["Pd", "1a", 0, 0, 0], ["Cl", "4j", 0.2284, 0.2284, 0]], "relaxed_in": "r²SCAN+rVV10", "starting_structure": "a calculated one from the Materials Project"}, "ground_state": {"method": "r²SCAN+rVV10", "program": "our DFT code", "energy_above_hull_meV_per_atom": 0, "magnetic_order": "none"}, "notes_on_the_results": {"notes": ["The highest energy at which Rb 4p holds most of the states is −8.95 eV, and the next band begins 4.60 eV above that."]}, "run_times": {"this_property": ["Our DFT code, r²SCAN+rVV10 single point with density of states (7 atoms, 96 k-points, 832-point k-mesh for the density of states): 11 s on 16 vCPUs (Intel Xeon)."]}}